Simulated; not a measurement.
{"formula": "CuGe2P3", "space_group": "Imm2", "property": "plasma frequency and Fermi velocity", "method": {"name": "r²SCAN", "program": "The DFT code and BoltzTraP2 26.3.1", "known_error": "In our tests on 28 metals, its plasma frequencies missed the measured ones by 13% in the median and were mostly too high, most of all in the magnets Fe and FeSn, at 1.7 and 2.6 times the measured."}, "notes": ["BoltzTraP2 interpolated the bands from 711 irreducible k-points. The sums over the Fermi surface are at 300 K, without spin–orbit coupling. The plasma frequency is Drude's, unscreened. All electrons are taken to have one mean free path λ, which isn't calculated. Correlations that make electrons heavier are left out."], "caution": "Some of these results are doubtful; see the notes after them.", "values": {"plasma_frequency_eV": 0.63, "rms_fermi_velocity_1e5_m_per_s": 3.06, "resistivity_times_mean_free_path_1e-16_ohm_m2": 415, "lowest_plasma_frequency_eV": 0.37, "highest_plasma_frequency_eV": 0.88, "resistivity_times_mean_free_path_along_best_axis_1e-16_ohm_m2": 225, "resistivity_times_mean_free_path_along_worst_axis_1e-16_ohm_m2": null}, "structure": {"cell": {"a": 3.784, "b": 11.306, "c": 5.366}, "sites": [["Cu", "2a", 0, 0, 0], ["Ge", "4d", 0, 0.3371, 0.0149], ["P", "2b", 0, 0.5, 0.2722], ["P", "4d", 0, 0.1613, 0.2476]], "relaxed_in": "r²SCAN", "starting_structure": "a calculated one from the Alexandria database"}, "ground_state": {"method": "r²SCAN", "program": "dft", "energy_above_hull_meV_per_atom": 5, "magnetic_order": "none"}, "notes_on_the_results": {"notes": ["The plasma frequency is 0.88 eV along a, 0.54 along c and 0.37 along b, with a root mean square of 0.63.", "The resistivity times λ is 225 × 10⁻¹⁶ Ω m² along a, 496 along c and 1300 along b, with a harmonic mean of 415. A product of over 999 isn't given as a value, since it is only rough, and the k-mesh's noise can make it far too low.", "In this method it has few carriers, whose number rests on a slight overlap of the bands, so these figures are only rough.", "The remaining notes are on the crystal's structure and ground state.", "The crystal lies 5 meV per atom above another structure of this formula, one from Alexandria in space group Cc.", "The ground state's bands, in r²SCAN, touch or overlap only slightly, and that functional can close a real gap."]}, "run_times": {"this_property": ["r²SCAN single point with band energies (6 atoms, 432 k-points, bands at 110 k-points): 15 s on 4 vCPUs (AMD EPYC).", "r²SCAN single point with band energies, 4 runs (6 atoms, 432 k-points): from 8 s (bands at 320 k-points) to 13 s (bands at 711 k-points) on 16 vCPUs (AMD EPYC), summing to 46 s.", "BoltzTraP2, band interpolation and Boltzmann transport, 3 runs (6 atoms, 3 bands): from 2 s (110 irreducible k-points) to 3 s (711 irreducible k-points) on 4 vCPUs (AMD EPYC), summing to 7 s.", "Together these used 14 vCPU-minutes."]}}